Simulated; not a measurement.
{"formula": "Tl2Ti(IO3)6", "space_group": "R-3", "property": "phonon spectrum", "method": {"name": "harmonic phonons by finite displacements in r²SCAN", "program": "The DFT code for the forces and phonopy 4.13 for the interpolation, with our own scripts for the force constants and sums", "known_error": "In our tests of r²SCAN on insulators without moments, the highest optical frequency at Γ, without any longitudinal shift, was typically 1.3% from the measured one (91 crystals) and the entropy at 298 K 1.2% (62), with nine in ten within about 6 and 4%, but one soft polar mode was 30% too low."}, "notes": ["The force constants are from frozen waves at 4 distinct wavevectors, on a superlattice that is at least 15 Å across.", "The LO–TO splitting is from Born charges and ε∞ found by perturbation theory with r²SCAN.", "The sums over the modes are given whether or not the crystal survives to each temperature, and leave out anharmonicity and thermal expansion.", "An instability between the calculated wavevectors could be missed, as could a weak one to a uniform strain.", "The Debye temperature is that of a Debye spectrum with the same mean frequency, and can lie far from the usual one, which rests on the sound waves.", "The dispersion's lines are in the reciprocal axes of the conventional cell, and run from Γ up to the wave that doubles the primitive cell. A point with * is interpolated, which is least sure for the lowest branches, and can make a real mode imaginary. At ζ = 0 the longitudinal modes have their shift for that direction.", "Wavevectors q are in the reciprocal axes of the conventional cell.", "The vibrations are calculated without spin–orbit coupling, which can shift them with such heavy atoms.", "The remaining notes are on the crystal's structure and ground state.", "The gap in r²SCAN is typically 20 to 30% too narrow, by our tests."], "values": {"has_imaginary_modes": false, "highest_frequency_cm-1": 848, "optical_frequencies_at_gamma_cm-1": [38, 38, 38, 47, 48, 48, 50, 74, 74, 82, 84, 84, 95, 97, 97, 104, 107, 107, 117, 120, 120, 133, 136, 148, 154, 154, 162, 162, 179, 184, 184, 202, 215, 215, 227, 227, 242, 247, 247, 278, 290, 290, 306, 306, 306, 318, 318, 336, 346, 346, 351, 368, 368, 375, 409, 409, 420, 425, 425, 437, 619, 619, 641, 641, 650, 724, 725, 749, 749, 752, 752, 760, 787, 787, 804, 816, 816, 842], "frequencies_at_zone_boundary_cm-1": {"q = (1/2, 0, 1/2)": [31, 34, 36, 37, 41, 41, 47, 49, 53, 56, 63, 71, 73, 82, 90, 90, 99, 100, 107, 109, 111, 114, 121, 122, 126, 140, 146, 149, 153, 171, 172, 175, 184, 189, 203, 209, 212, 223, 238, 239, 244, 257, 276, 283, 291, 305, 310, 314, 321, 332, 340, 341, 353, 362, 368, 368, 372, 405, 412, 425, 427, 432, 449, 596, 636, 648, 658, 669, 734, 735, 739, 758, 759, 761, 776, 792, 800, 803, 817, 820, 843], "q = (0, 1/2, 1)": [32, 36, 37, 39, 41, 46, 48, 50, 59, 60, 65, 72, 76, 78, 87, 93, 97, 98, 107, 107, 111, 112, 121, 123, 125, 132, 137, 151, 154, 165, 174, 184, 184, 186, 200, 207, 207, 226, 233, 233, 256, 257, 272, 276, 286, 306, 308, 315, 326, 334, 339, 346, 357, 366, 369, 370, 376, 397, 414, 428, 428, 438, 443, 589, 631, 640, 670, 672, 722, 728, 749, 756, 759, 761, 784, 786, 799, 807, 811, 822, 845], "q = (0, 0, 3/2)": [38, 38, 38, 41, 42, 42, 50, 50, 63, 63, 67, 69, 69, 84, 86, 91, 91, 99, 99, 111, 116, 116, 117, 118, 126, 126, 145, 145, 155, 155, 173, 177, 177, 191, 206, 206, 213, 223, 223, 245, 245, 255, 258, 281, 281, 318, 318, 319, 331, 339, 339, 342, 359, 359, 373, 375, 375, 401, 401, 425, 433, 438, 438, 597, 597, 657, 657, 683, 734, 734, 745, 745, 752, 774, 790, 790, 800, 809, 809, 810, 844]}, "dispersion_cm-1": {"(ζ, 0, 0)": {"ζ = 0": [0, 0, 0, 38, 38, 39, 47, 48, 50, 53, 74, 74, 82, 85, 90, 95, 97, 97, 104, 107, 109, 117, 120, 120, 133, 136, 148, 154, 162, 162, 176, 179, 185, 186, 202, 215, 215, 227, 233, 242, 247, 247, 278, 290, 306, 306, 306, 315, 318, 336, 344, 346, 346, 351, 368, 375, 375, 409, 409, 420, 425, 437, 443, 619, 641, 641, 650, 722, 724, 725, 749, 752, 752, 760, 764, 787, 803, 804, 816, 816, 842], "ζ = 3/4*": [31, 34, 37, 40, 40, 47, 48, 50, 52, 62, 67, 74, 76, 80, 85, 90, 97, 101, 102, 104, 111, 114, 117, 123, 130, 139, 139, 147, 157, 159, 171, 180, 183, 190, 197, 206, 218, 227, 231, 241, 244, 252, 274, 280, 284, 307, 314, 317, 327, 333, 339, 346, 351, 361, 371, 374, 375, 402, 407, 427, 435, 438, 441, 596, 612, 654, 661, 676, 723, 727, 749, 754, 757, 763, 782, 791, 800, 806, 814, 817, 846], "ζ = 3/2": [32, 36, 37, 39, 41, 46, 48, 50, 59, 60, 65, 72, 76, 78, 87, 93, 97, 98, 107, 107, 111, 112, 121, 123, 125, 132, 137, 151, 154, 165, 174, 184, 184, 186, 200, 207, 207, 226, 233, 233, 256, 257, 272, 276, 286, 306, 308, 315, 326, 334, 339, 346, 357, 366, 369, 370, 376, 397, 414, 428, 428, 438, 443, 589, 631, 640, 670, 672, 722, 728, 749, 756, 759, 761, 784, 786, 799, 807, 811, 822, 845]}, "(ζ, ζ, 0)": {"ζ = 0": [0, 0, 0, 38, 38, 39, 47, 48, 50, 53, 74, 74, 82, 85, 90, 95, 97, 97, 104, 107, 109, 117, 120, 120, 133, 136, 148, 154, 162, 162, 176, 179, 185, 186, 202, 215, 215, 227, 233, 242, 247, 247, 278, 290, 306, 306, 306, 315, 318, 336, 344, 346, 346, 351, 368, 375, 375, 409, 409, 420, 425, 437, 443, 619, 641, 641, 650, 722, 724, 725, 749, 752, 752, 760, 764, 787, 803, 804, 816, 816, 842], "ζ = 1/3*": [27, 31, 37, 39, 41, 42, 47, 51, 53, 61, 68, 74, 75, 79, 85, 94, 97, 101, 105, 106, 108, 117, 119, 124, 127, 132, 140, 148, 157, 167, 173, 183, 186, 190, 194, 209, 212, 228, 235, 237, 248, 253, 277, 282, 289, 304, 308, 315, 324, 333, 341, 345, 353, 364, 368, 370, 376, 400, 412, 425, 430, 437, 442, 594, 633, 641, 665, 683, 722, 729, 749, 754, 758, 762, 776, 794, 795, 805, 815, 820, 845], "ζ = 1/2": [32, 36, 37, 39, 41, 46, 48, 50, 59, 60, 65, 72, 76, 78, 87, 93, 97, 98, 107, 107, 111, 112, 121, 123, 125, 132, 137, 151, 154, 165, 174, 184, 184, 186, 200, 207, 207, 226, 233, 233, 256, 257, 272, 276, 286, 306, 308, 315, 326, 334, 339, 346, 357, 366, 369, 370, 376, 397, 414, 428, 428, 438, 443, 589, 631, 640, 670, 672, 722, 728, 749, 756, 759, 761, 784, 786, 799, 807, 811, 822, 845]}, "(0, 0, ζ)": {"ζ = 0": [0, 0, 0, 38, 38, 47, 47, 48, 48, 50, 74, 74, 85, 85, 95, 97, 97, 102, 105, 107, 107, 120, 120, 120, 133, 145, 148, 154, 154, 162, 162, 179, 185, 185, 203, 215, 215, 227, 227, 242, 247, 247, 281, 290, 290, 306, 306, 316, 318, 318, 336, 346, 346, 351, 368, 368, 390, 409, 409, 420, 425, 425, 463, 619, 619, 641, 641, 655, 724, 749, 749, 752, 752, 760, 787, 787, 799, 816, 816, 822, 842], "ζ = 3/4*": [33, 33, 34, 39, 39, 45, 49, 49, 53, 62, 62, 68, 80, 82, 82, 92, 92, 103, 109, 109, 110, 115, 115, 129, 138, 138, 138, 155, 155, 155, 161, 182, 182, 184, 203, 203, 220, 228, 228, 241, 250, 250, 273, 282, 282, 310, 312, 312, 328, 328, 334, 348, 354, 354, 371, 371, 379, 405, 405, 423, 437, 437, 448, 607, 607, 654, 654, 667, 726, 726, 744, 758, 759, 759, 788, 788, 800, 813, 813, 817, 847], "ζ = 3/2": [38, 38, 38, 41, 42, 42, 50, 50, 63, 63, 67, 69, 69, 84, 86, 91, 91, 99, 99, 111, 116, 116, 117, 118, 126, 126, 145, 145, 155, 155, 173, 177, 177, 191, 206, 206, 213, 223, 223, 245, 245, 255, 258, 281, 281, 318, 318, 319, 331, 339, 339, 342, 359, 359, 373, 375, 375, 401, 401, 425, 433, 438, 438, 597, 597, 657, 657, 683, 734, 734, 745, 745, 752, 774, 790, 790, 800, 809, 809, 810, 844]}}, "density_of_states": {"bin_width_cm-1": 50, "percent_of_modes": [9, 12, 12, 8, 8, 5, 9, 6, 7, 0, 0, 1, 2, 3, 4, 7, 5]}, "mean_frequency_cm-1": 321, "mean_frequency_by_element_cm-1": {"Tl": 43, "Ti": 300, "I": 190, "O": 397}, "debye_temperature_of_the_mean_frequency_K": 616, "widest_gap_cm-1": 126, "branch_groups": [{"branches": 57, "range_cm-1": [0, 390], "kinetic_energy_percent": {"O": 58, "I": 27, "Tl": 11}}, {"branches": 2, "range_cm-1": [397, 414], "kinetic_energy_percent": {"O": 89, "I": 10}}, {"branches": 4, "range_cm-1": [420, 463], "kinetic_energy_percent": {"O": 68, "Ti": 21, "I": 11}}, {"branches": 17, "range_cm-1": [589, 823], "kinetic_energy_percent": {"O": 90}}, {"branches": 1, "range_cm-1": [842, 848], "kinetic_energy_percent": {"O": 95}}], "zero_point_energy_meV_per_atom": 59.8, "vibrational_free_energy_meV_per_atom": {"50 K": 59, "100 K": 55, "200 K": 40, "298 K": 16, "600 K": -93, "1000 K": -293}, "vibrational_entropy_J_per_K_mol_atoms": {"50 K": 4.1, "100 K": 9.9, "200 K": 19.4, "298 K": 26.6, "600 K": 41.8, "1000 K": 53.9}, "isochoric_heat_capacity_J_per_K_mol_atoms": {"50 K": 6.0, "100 K": 10.9, "200 K": 16.6, "298 K": 19.6, "600 K": 23.2, "1000 K": 24.3}, "isochoric_specific_heat_at_298_K_J_per_g_K": 0.352, "mean_on_site_force_constant_N_per_m": {"Tl": 27, "Ti": 305, "I": 573, "O": 206}, "rms_displacement_along_one_axis_at_298_K_Å": {"Tl": 0.158, "Ti": 0.105, "I": 0.103, "O": 0.135}, "rms_displacement_along_one_axis_at_0_K_Å": {"Tl": 0.046, "Ti": 0.043, "I": 0.037, "O": 0.067}, "rms_displacement_by_axis_at_298_K_Å": {"Tl": {"c": 0.161, "perpendicular to c": 0.156}, "Ti": {"c": 0.112, "perpendicular to c": 0.102}, "I": {"c": 0.105, "perpendicular to c": 0.102}, "O": {"c": 0.135, "perpendicular to c": 0.135}}}, "structure": {"cell": {"a": 11.468, "c": 11.441}, "sites": [["Tl", "6c", 0, 0, 0.3317], ["Ti", "3a", 0, 0, 0], ["I", "18f", 0.019, 0.4035, 0.7765], ["O", "18f", 0.0449, 0.5728, 0.361], ["O", "18f", 0.0571, 0.1542, 0.104], ["O", "18f", 0.0626, 0.5402, 0.1221]], "relaxed_in": "r²SCAN", "starting_structure": "a measured one from the Crystallography Open Database"}, "ground_state": {"method": "r²SCAN", "program": "dft", "energy_above_hull_meV_per_atom": 0, "magnetic_order": "none"}, "notes_on_the_results": {"notes": ["The optical frequencies at Γ are without the shift of the longitudinal modes, which takes none above the highest.", "The zone's boundary is listed only where a wave doubles the cell. The softest mode there has 61% of its kinetic energy on Tl and 26% on I, and moves the atoms mostly perpendicular to c. Tl moves furthest."]}, "run_times": {"this_property": ["r²SCAN single point, 128 runs: from 11 s (27 atoms, 4×4×4 k-mesh) to 2.7 min (54 atoms, 32 k-points) on 16 vCPUs, summing to 83 min.", "r²SCAN DFPT permittivity and Born charges with their ground state (27 atoms, 54 k-points, further k-points of its own for the field's response): 23 s on 16 vCPUs (AMD EPYC).", "phonopy, phonon spectrum and thermal properties from given force constants (27 atoms): 4 s on 4 vCPUs (AMD EPYC).", "phonopy, phonon density of states from given force constants (27 atoms): 2 s on 4 vCPUs (AMD EPYC).", "phonopy, phonon dispersion from given force constants (27 atoms): 2 s on 4 vCPUs (AMD EPYC).", "Together these used 22 vCPU-hours."]}}